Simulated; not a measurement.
{"formula": "La3IrAs", "space_group": "Cmcm", "property": "orbital make-up of the electronic states", "method": {"name": "r²SCAN+rVV10, with Löwdin's projections of the states", "program": "our DFT code", "known_error": "In our tests on 61 crystals, our DFT code and VASP agreed within 0.05 eV on a centre and 1 point on a share nine times in ten, but another choice of orbitals often changes a share by 10 to 60% of itself, and typically moves a centre by 0.1 eV, or by 0.3 for an early metal's d and 0.7 for a metal's p."}, "notes": ["Our DFT code projects the states on free atoms' orbitals, made orthogonal by Löwdin's method, and our own script averages over energy, so counts and shares are approximate.", "The values leave out spin–orbit coupling."], "caution": "The crystal's structure or ground state is in some doubt; see the notes after the results.", "values": {"filled_shells": null, "shares_at_the_fermi_level_percent": null}, "structure": {"cell": {"a": 4.236, "b": 13.087, "c": 10.538}, "sites": [["La", "4c", 0, 0.0776, 0.25], ["La", "8f", 0, 0.3567, 0.0583], ["Ir", "4a", 0, 0, 0], ["As", "4c", 0, 0.7505, 0.25]], "relaxed_in": "r²SCAN+rVV10", "starting_structure": "a calculated one from the Open Quantum Materials Database"}, "ground_state": {"method": "r²SCAN+rVV10", "program": "our DFT code", "energy_above_hull_meV_per_atom": 112, "magnetic_order": "ferromagnetic", "kind_of_order_is_decided_in_this_method": false}, "notes_on_the_results": {"notes": ["A run for this analysis departs from the ground state's: a moment differs by 0.32 μB. So one of the two isn't converged, or they are in different states. For that reason its figures, which follow, don't count as the crystal's values. Filled states per atom, of the shells that this analysis covers, with their centre, and in brackets their mean energies around the 10% and the 90% mark: La 5d, 2.1 electrons at −2.33 eV (−4.49 to −0.29); La 4f, 0.2 electrons at −2.04 eV (−3.37 to −0.23); Ir 5d, 7.9 electrons at −2.92 eV (−3.53 to −2.16); As 4s, 1.5 electrons at −10.54 eV (−10.64 to −10.06); As 4p, 3.8 electrons at −2.60 eV (−3.55 to −1.67). Energies are from the Fermi level, and states are counted down to −12 eV, or −17 for La 5d, As 4s and As 4p. A shell may have gaps between its marks, and a little weight in a distant band can pull either one far out. The d shell of La is wide enough to take in part of its neighbours' states, so its count can be too high. The f shell of La is empty in the free atom, so what is counted in it is mixed in from other states, and depends much on the projection.", "A run for this analysis departs from the ground state's: a moment differs by 0.32 μB. So one of the two isn't converged, or they are in different states. For that reason its figures, which follow, don't count as the crystal's values. States at the Fermi level, per eV and per atom of each element: La 5d 0.728, La 4f 0.090, Ir 5d 0.146, As 4s 0.020 and As 4p 0.232. So the states there are 63% La 5d, 8% La 4f, 4% Ir 5d, 1% As 4s, 7% As 4p and 18% in other orbitals. The d shell of La is wide enough to take in part of its neighbours' states, so its share can be too high. The f shell of La is empty in the free atom, so its share depends much on the projection. All the states, of both spins, per eV and atom: 0.691 at the Fermi level. Below it they average 0.680 over 0.3 eV and 0.401 over 1.5 eV, and above it 0.837 and 1.139. Within 1.5 eV of the Fermi level, and averaged over about 0.1 eV, that density is highest (1.64) at +0.70 eV. Unaveraged, it is under 0.002, as in a gap or a very light band, from about −1.58 to −1.13 eV.", "The remaining notes are on the crystal's structure and ground state.", "The magnetic order is undecided, since no order with opposed spins was tried. DFT often gives a metal weak moments that the real one lacks, so this one's may not be real."]}, "run_times": {"this_property": ["Our DFT code, r²SCAN+rVV10 single point with density of states, 4 runs (10 atoms, 1,792-point k-mesh for the density of states, spin-polarised): from 91 s (324 k-points) to 5.1 min (845 k-points) on 16 vCPUs, summing to 15 min."]}}